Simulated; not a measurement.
{"formula": "Y2ScPtGa3Ge2", "space_group": "Amm2", "property": "relaxed structure and formation energy", "method": {"name": "r²SCAN", "program": "dft", "known_error": "On alloys and other crystals with few anions or none in our tests, it missed measured formation enthalpies by 0.05 eV per atom and volumes by 1.5% on average. Its competing phases and elements may have used any of our builds. Put on one zero, their energies agreed within 0.13 meV per atom in nine of ten, but about one magnetic run in fifty ended in another state."}, "notes": ["A learned potential took the relaxation's first steps, and DFT finished it. No distortion of lower symmetry was looked for, except any that an order of spins or orbitals brings, so the crystal may be unstable against one.", "The values with spin–orbit coupling rest on a further run, with no atom moved. All the others leave it out.", "The hull is built from a list of measured and predicted phases of these elements, in the same method. Most of those were relaxed by a learned potential and then loosely by DFT, which in a few left the potential's cell as it was.", "In our tests the cohesive energies of 22 transition metals missed by 0.4 eV per atom on average, and a compound carries its elements' errors in proportion.", "The states at the Fermi level are averaged over about 0.1 eV.", "A label such as Ga1 counts that element's sites, in the structure's order.", "Our list of phases has no other structure of this formula, so none was compared."], "structure": {"cell": {"a": 4.166, "b": 11.656, "c": 7.08}, "sites": [["Y", "4d", 0, 0.2061, 0], ["Sc", "2a", 0, 0, 0.3773], ["Pt", "2a", 0, 0, 0.7623], ["Ga", "2b", 0.5, 0, 0.0133], ["Ga", "4e", 0.5, 0.1215, 0.6683], ["Ge", "4e", 0.5, 0.1585, 0.2903]], "relaxed_in": "r²SCAN", "before_relaxation": {"source": "a calculated one from the Open Quantum Materials Database", "space_group": "Amm2", "cell": {"a": 4.183, "b": 11.796, "c": 7.067}, "sites": [["Y", "4d", 0, 0.2065, 0], ["Sc", "2a", 0, 0, 0.379], ["Pt", "2a", 0, 0, 0.7692], ["Ga", "2b", 0.5, 0, 0.0193], ["Ga", "4e", 0.5, 0.1205, 0.6667], ["Ge", "4e", 0.5, 0.1587, 0.2912]]}}, "values": {"formation_energy_eV_per_atom": -0.882, "energy_above_hull_meV_per_atom": 14, "cohesive_energy_eV_per_atom": 4.68, "band_gap_eV": 0.0, "states_at_fermi_level_per_eV_per_atom": 0.46, "unenhanced_sommerfeld_coefficient_mJ_per_K2_per_mol_of_atoms": 1.09, "density_g_per_cm3": 7.46, "volume_Å3_per_atom": 19.1, "magnetic_order": "none", "formation_energy_with_spin_orbit_eV_per_atom": -0.879, "band_gap_with_spin_orbit_eV": 0.0, "states_at_fermi_level_with_spin_orbit_per_eV_per_atom": 0.46, "dimensions_of_bonding": 3, "is_polar": true, "nearest_neighbours_Å": {"Pt–Ga": 2.61, "Ga–Ge": 2.69, "Sc–Pt": 2.73, "Y–Pt": 2.93}, "neighbours": {"Y": "1 Pt at 2.93 Å, 4 Ge (2 at 2.98 and 2 at 3.01 Å), 6 Ga (2 at 3.13, 2 at 3.18 and 2 at 3.29 Å), 2 Sc at 3.53 and 3.59 Å and 2 Y at 3.68 Å", "Sc": "1 Pt at 2.73 Å, 4 Ge at 2.85 Å, 6 Ga (4 at 3.25 and 2 at 3.31 Å) and 4 Y (2 at 3.53 and 2 at 3.59 Å)", "Pt": "6 Ga (4 at 2.61 and 2 at 2.74 Å), 1 Sc at 2.73 Å and 2 Y at 2.93 Å", "Ga1": "2 Ge at 2.69 Å, 2 Pt at 2.74 Å, 2 Ga at 2.82 Å, 4 Y at 3.18 Å and 2 Sc at 3.31 Å", "Ga2": "2 Pt at 2.61 Å, 2 Ge at 2.71 Å, 2 Ga at 2.82 and 2.83 Å, 4 Y (2 at 3.13 and 2 at 3.29 Å) and 2 Sc at 3.25 Å", "Ge": "3 Ga (1 at 2.69 and 2 at 2.71 Å), 2 Sc at 2.85 Å and 4 Y (2 at 2.98 and 2 at 3.01 Å)"}, "shortest_distances_of_other_pairs_Å": {"Ge–Ge": 3.7}, "lowest_mixture_of_other_formulas": [{"formula": "YPtGa2", "space_group": "Cmcm", "share_of_atoms": 0.381, "formation_energy_eV_per_atom": -1.015, "structure_is_by_analogy": true}, {"formula": "Y4Ga2Ge5", "space_group": "P2/m", "share_of_atoms": 0.349, "formation_energy_eV_per_atom": -0.778, "structure_is_from": "Alexandria"}, {"formula": "Sc3PtGa5", "space_group": "P-62m", "share_of_atoms": 0.143, "formation_energy_eV_per_atom": -0.868, "structure_is_by_analogy": true}, {"formula": "ScGe", "space_group": "Cmcm", "share_of_atoms": 0.127, "formation_energy_eV_per_atom": -0.895, "structure_is_from": "the Materials Project"}], "energy_above_that_mixture_meV_per_atom": 14}, "notes_on_the_results": {"notes": ["The formation energy is relative to hcp Y (ferromagnetic in r²SCAN, unlike the real metal; the moments lower that metal by about 40 meV per Y atom), hcp Sc (ferromagnetic in r²SCAN, unlike the real metal; the moments lower that metal by about 40 meV per Sc atom), fcc Pt, α-Ga and diamond Ge.", "No lower state came from starting with parallel spins."]}, "run_times": {"relaxation_and_ground_state": ["The learned potential PET-MAD, first guess at the structure, which DFT may not use (9 atoms): 20 s on 4 vCPUs (AMD EPYC).", "r²SCAN single point, 5 runs (9 atoms): from 16 s (180 k-points, light settings) to 38 s (480 k-points) on 4 vCPUs, summing to 2.3 min.", "r²SCAN relaxation, 2 runs (9 atoms, 5 steps): 13 s (224 k-points) and 26 s (480 k-points) on 16 vCPUs (AMD EPYC).", "r²SCAN single point with band energies (9 atoms, 288 k-points, bands at 219 k-points): 15 s on 16 vCPUs (AMD EPYC).", "r²SCAN single point with density of states (9 atoms, 147 k-points, 1,176-point k-mesh for the density of states): 15 s on 16 vCPUs (AMD EPYC).", "r²SCAN+SOC single point with density of states (9 atoms, 147 k-points, 1,176-point k-mesh for the density of states): 48 s on 16 vCPUs (AMD EPYC).", "Together these used 42 vCPU-minutes."]}}